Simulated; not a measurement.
{"material": "amorphous Ni₈₅N₁₅", "nominal_atomic_percent": {"N": 15.0, "Ni": 85.0}, "how_its_cells_were_made": "The learned potential PET-MAD-S 1.6 cooled 6 melts of about 100 atoms (starting temperature 1900 to 2100 K) at 42 to 410 K/ps, with its pressure corrected to DFT's, to 45% of their starting temperature, and then to 300 K in a few ps. VASP, in r²SCAN at one k-point, with collinear spin from a ferromagnetic start, then relaxed each glass's atoms and volume at 0 K. Springs keep nitrogen atoms from pairing while a cell is hot, so a real melt might lose that nitrogen as gas. So fast a quench leaves more disorder than a real glass has, and the composition may really crystallise or unmix.", "cell": "Number 5 of 6. One cell's values scatter about the glass's.", "atoms_in_the_cell": {"N": 16, "Ni": 87}, "structure": {"method": "A learned potential's quench, relaxed in r²SCAN by VASP.", "cubic_cell_side_angstrom": 10.224, "positions_angstrom": {"N": [[3.97, 7.88, 1.4], [5.45, 9.48, 5.37], [0.82, 5.97, 7.41], [5.37, 4.0, 2.91], [6.4, 5.49, 8.0], [0.48, 7.48, 0.37], [9.03, 3.62, 9.03], [6.81, 7.08, 3.34], [7.58, 2.64, 4.71], [1.62, 2.19, 0.19], [1.03, 4.7, 4.4], [6.62, 9.1, 9.26], [9.73, 4.3, 1.66], [1.5, 7.59, 3.7], [10.03, 0.01, 2.49], [3.94, 7.04, 7.03]], "Ni": [[0.56, 1.47, 3.49], [9.9, 7.26, 3.48], [2.11, 3.34, 3.5], [7.16, 9.89, 5.73], [7.73, 8.48, 7.95], [7.31, 3.85, 8.28], [2.63, 9.92, 5.06], [9.04, 7.12, 9.75], [3.48, 9.66, 1.46], [7.71, 1.13, 7.66], [3.32, 7.81, 3.33], [2.87, 2.06, 5.28], [9.99, 7.57, 7.45], [9.44, 2.76, 7.39], [2.93, 1.01, 3.2], [9.38, 9.8, 6.8], [7.39, 8.56, 0.6], [9.13, 2.7, 2.16], [0.34, 0.92, 8.31], [6.42, 2.62, 6.07], [4.52, 6.21, 0.76], [7.86, 6.5, 1.91], [3.63, 6.63, 8.8], [4.07, 3.32, 6.88], [3.75, 4.34, 2.12], [4.94, 4.6, 8.81], [8.61, 7.96, 5.56], [3.15, 2.79, 9.08], [2.47, 4.6, 5.51], [0.43, 1.0, 1.02], [1.18, 3.64, 1.4], [10.2, 5.76, 5.68], [7.79, 6.06, 4.49], [1.21, 6.45, 9.2], [4.82, 9.85, 3.72], [6.0, 7.79, 4.92], [9.7, 8.62, 1.46], [6.76, 6.22, 9.68], [6.2, 4.63, 1.3], [5.01, 2.15, 2.75], [2.15, 7.08, 6.82], [7.87, 6.2, 7.04], [9.61, 4.79, 3.45], [7.18, 3.79, 3.37], [5.68, 7.19, 7.56], [5.93, 4.96, 6.24], [7.61, 8.75, 3.2], [6.81, 0.64, 9.81], [7.07, 1.19, 3.68], [9.63, 5.11, 8.16], [0.17, 5.94, 1.31], [7.01, 2.3, 1.34], [1.37, 9.28, 2.95], [2.76, 4.85, 0.02], [1.56, 9.41, 7.27], [0.81, 0.9, 5.83], [5.57, 7.97, 2.25], [0.86, 8.35, 5.26], [0.37, 3.21, 5.24], [4.09, 8.74, 6.39], [8.44, 4.58, 0.34], [5.49, 2.07, 8.24], [3.1, 2.14, 1.25], [8.74, 2.04, 9.87], [4.46, 0.67, 9.9], [8.36, 0.39, 1.72], [3.23, 8.96, 8.78], [2.23, 4.77, 7.86], [8.32, 4.05, 5.65], [4.9, 0.93, 5.82], [5.89, 0.16, 1.68], [5.58, 9.85, 7.94], [2.28, 7.39, 0.94], [4.54, 3.76, 4.57], [0.84, 8.89, 9.48], [1.87, 5.82, 3.17], [4.11, 6.25, 5.43], [5.1, 8.39, 10.06], [5.13, 2.86, 0.2], [9.41, 9.83, 4.21], [2.18, 0.57, 9.71], [8.98, 9.89, 9.48], [3.28, 0.84, 7.53], [1.67, 2.63, 7.17], [5.47, 5.79, 3.45], [0.68, 3.29, 9.29], [8.79, 1.55, 5.43]]}}, "density": {"method": "The volume that VASP's r²SCAN gave after the learned potential's quench.", "known_error": "Against 31 measured amorphous metals it was 3% high on average, and its root-mean-square error in a change was 9%.", "g_per_cm3": 8.28}}